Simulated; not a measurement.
{"formula": "InAlP2", "space_group": "P-4m2", "property": "dielectric response", "method": {"name": "r²SCAN perturbation theory, at 0 K", "program": "dft", "known_error": "In our tests against measurements, in r²SCAN, electronic permittivities of main-group and closed-shell compounds were typically 4% too high (65 crystals), and static ones under 20 were 4% off (85, mostly measured at room temperature)."}, "notes": ["The indices and the reflectance, at normal incidence, hold well below the gap and above the vibrations, and the polarisability is by Clausius and Mossotti's relation. A single permittivity is a mean over directions, and the single index and the reflectance follow from the mean electronic permittivity. The principal indices are listed lowest first, and the birefringence is their spread.", "Tensors have x along a and y in the plane of a and b, and a Born tensor is that of the atom at its site's listed position, with a row for each direction of the field.", "The listed frequencies are harmonic, at Γ and transverse, with each degenerate set given once. Stability away from Γ wasn't calculated.", "The static permittivity is for a cell that keeps its shape, so it leaves out any part from a piezoelectric strain.", "The remaining notes are on the crystal's structure and ground state.", "The gap in r²SCAN is typically 20 to 30% too narrow, by our tests."], "caution": "Some of these results are doubtful; see the notes after them.", "values": {"static_permittivity": 10.9, "electronic_permittivity": 8.34, "ionic_permittivity": 2.57, "refractive_index": 2.89, "principal_refractive_indices": [2.882, 2.882, 2.902], "birefringence": 0.02, "reflectance_below_the_gap": 0.236, "electronic_polarisability_Å3_per_formula_unit": 15.6, "static_permittivity_tensor": [[10.9, 0, 0], [0, 10.9, 0], [0, 0, 10.9]], "electronic_permittivity_tensor": [[8.3, 0, 0], [0, 8.3, 0], [0, 0, 8.42]], "born_charges_e": [{"site": "In", "mean": 2.48, "tensor": [[2.43, 0, 0], [0, 2.43, 0], [0, 0, 2.58]]}, {"site": "Al", "mean": 2.3, "tensor": [[2.35, 0, 0], [0, 2.35, 0], [0, 0, 2.2]]}, {"site": "P", "mean": -2.39, "tensor": [[-2.49, 0, 0], [0, -2.29, 0], [0, 0, -2.39]]}], "infrared_active_frequencies_cm-1": [107, 255, 317, 406, 413], "permittivity_that_each_adds": [0.16, 0.3, 0.67, 0.54, 0.9], "other_optical_frequencies_cm-1": [340], "highest_polar_longitudinal_frequency_cm-1": 450}, "measured": ["Measured on AlInP2 (alloy, F-43m): refractive index 2.9251 (film, at 1735.21 nm, spectroscopic ellipsometry at 1.735 µm)."], "structure": {"cell": {"a": 4.017, "c": 5.693}, "sites": [["In", "1a", 0, 0, 0], ["Al", "1c", 0.5, 0.5, 0.5], ["P", "2g", 0, 0.5, 0.2725]], "relaxed_in": "r²SCAN", "starting_structure": "a calculated one, made by putting other elements into a structure from the Materials Project or the Crystallography Open Database and relaxing it with the learned potential PET-OMat"}, "ground_state": {"method": "r²SCAN", "program": "dft", "energy_above_hull_meV_per_atom": 14, "magnetic_order": "none"}, "notes_on_the_results": {"notes": ["The k-mesh may be coarse for the vibrations. It wasn't refined further, since a small error in their forces would change the static permittivity by under 4%.", "Of the 2.57 that the ions add to the mean permittivity, 0.90 comes from the vibration at 413 cm⁻¹ (kinetic energy 51% Al and 48% P), 0.67 from that at 317 cm⁻¹ (85% P and 15% In) and 0.54 from that at 406 cm⁻¹ (66% Al and 34% P). The lowest vibration that adds 0.1 or more is at 107 cm⁻¹ (36% P, 35% Al and 29% In), and adds 0.16. The polar vibrations' mean frequency, weighted by what each adds and taken over inverse squares, is 275 cm⁻¹.", "The lowest optical vibration's kinetic energy is 36% P, 35% Al and 29% In, and the highest one's 51% Al and 48% P.", "The remaining notes are on the crystal's structure and ground state.", "Another structure of this formula, one from Alexandria in space group I-42d, lies 14 meV per atom below the crystal."]}, "run_times": {"this_property": ["r²SCAN DFPT Γ-point phonons, permittivity and Born charges with their ground state (4 atoms, 150 k-points, 700-point k-mesh for the density and further k-points of its own for the field's response): 51 s on 4 vCPUs (Intel Xeon)."]}}